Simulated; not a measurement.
{"formula": "TbB4", "space_group": "P4/mbm", "property": "relaxed structure and ground state", "method": {"name": "PBEsol", "program": "our DFT code", "in_general": "The crystal is relaxed with density functional theory in our DFT code, a plane-wave PAW code, using PBEsol, a GGA functional, with spin. DFT starts from a learned potential's guess (PET-MAD or PET-OMat) where that lies near the starting structure, and from the starting structure too where the guess goes far. A few collinear magnetic orders are tried wherever a moment survives, and the relaxation keeps the starting symmetry unless such an order lowers it. All this is at 0 K, for perfectly ordered crystals, without zero-point energy, spin–orbit coupling, a Hubbard U or long-range dispersion forces.", "caveats": ["Holding 4f in the core can leave false steps in formation energy against La and Lu, which keep it in the valence. We haven't measured them in PBEsol. A frozen 4f shell overstates the lanthanides' contraction. In our r²SCAN tests against measured cells, insulators' volumes were typically 2% too large with Pr or Nd and 1 to 2% too small with Dy to Tm, against 0.5% too large with Y, La or Lu.", "Our PAW files hold the 4f electrons of Tb in the core, as those of a trivalent ion, so its 4f moments and levels are left out unless a method treats that shell by name."]}, "notes": ["Tb is calculated as trivalent, with its 4f electrons held in the core, so their moment and levels are left out. Its PAW file is pslibrary's, regenerated by Quantum ESPRESSO 7.5's atomic code with an added f projector that was set by agreement with VASP.", "Holding 4f in the core can leave false steps in formation energy against La and Lu, which keep it in the valence. We haven't measured them in PBEsol. A frozen 4f shell overstates the lanthanides' contraction. In our r²SCAN tests against measured cells, insulators' volumes were typically 2% too large with Pr or Nd and 1 to 2% too small with Dy to Tm, against 0.5% too large with Y, La or Lu."], "values": {"volume_Å3_per_atom": 10.0, "density_g_per_cm3": 6.71, "formation_energy_eV_per_atom": -0.627, "band_gap_eV": 0.0, "magnetic_order_without_4f_moments": "none"}, "structure": {"cell": {"a": 7.073, "c": 3.998}, "sites": [["Tb", "4g", 0.1831, 0.6831, 0], ["B", "4e", 0, 0, 0.2033], ["B", "4h", 0.413, 0.913, 0.5], ["B", "8j", 0.0388, 0.1762, 0.5]], "relaxed_in": "PBEsol", "starting_structure": "a measured one from the Crystallography Open Database", "before_relaxation": {"space_group": "P4/mbm", "cell": {"a": 7.12, "c": 4.031}, "sites": [["Tb", "4g", 0.183, 0.683, 0], ["B", "4e", 0, 0, 0.207], ["B", "4h", 0.418, 0.918, 0.5], ["B", "8j", 0.044, 0.176, 0.5]]}}, "measured": ["Measured at an unlisted temperature: a = 7.120 Å and c = 4.031 Å (Elf et al., Solid State Communications, 1981; COD 1511519). The relaxed volume is 2.1% smaller. In the measured cell, the relaxed fractional coordinates put every atom within 0.05 Å of its measured place."], "notes_on_the_results": {"notes": ["Relaxed TbB₄: space group P4/mbm, 20 atoms in the primitive cell, 10.00 Å³ per atom, 6.71 g/cm³", "Neighbours: Tb has 18 B at 2.71 to 3.05 Å and 5 Tb at 3.66 Å. B1 has 5 B (1 at 1.63 and 4 at 1.74 Å) and 4 Tb at 2.71 Å. B2 has 3 B (2 at 1.71 and 1 at 1.74 Å) and 6 Tb (4 at 2.85 and 2 at 3.05 Å). B3 has 5 B (1 at 1.71, 2 at 1.74 and 2 at 1.80 Å) and 4 Tb (2 at 2.73 and 2 at 2.80 Å).", "Formation energy: −0.627 eV per atom, from hcp Tb (space group P6_3/mmc) and α-rhombohedral B (space group R-3m).", "Magnetism: no moments survive from a start with parallel spins. Tb's 4f moment is left out, since its 4f electrons are held in the core.", "Band gap (PBEsol): none, so it is a metal. Its electrons could fill whole bands, but these overlap the next by at least 0.86 eV. The density of states at the Fermi level, averaged over about 0.1 eV, is 0.10 per eV per atom."]}, "run_times": {"this_calculation": ["Our DFT code, PBEsol single point, 4 runs (20 atoms): from 8 s (160 k-points, light settings) to 22 s (48 k-points, spin-polarised) on 4 vCPUs (Intel Xeon), summing to 63 s.", "Our DFT code, PBEsol relaxation (20 atoms, 180 k-points, 6 steps): 7 s on 16 vCPUs (AMD EPYC).", "Our DFT code, PBEsol single point with band energies (20 atoms, 216 k-points, bands at 127 k-points): 18 s on 16 vCPUs (Intel Xeon).", "Together these used 11 vCPU-minutes."]}}